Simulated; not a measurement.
{"formula": "Pd3ScO6", "space_group": "Cmmm", "property": "magnetic ordering temperature, exchange couplings and magnons", "method": {"name": "r²SCAN linear response, with a classical Monte Carlo", "program": "The DFT code and UppASD 6.0.2", "known_error": "Our tests had too few crystals with such spins to give its error, but a weak ferromagnet's temperature can be over ten times too high."}, "notes": ["These values belong to the calculated collinear order, which may well not be the real one, and another order would have others.", "The spins are turned slightly, with all the electrons free to relax, and the energy is mapped on E = −Σ J e·e over pairs of unit vectors, so a positive J favours parallel spins.", "The response is on a k-mesh of 768 points, with 112 empty bands and a smearing of 0.1 eV.", "The Curie–Weiss temperature is much rougher than an ordering temperature, and can have the wrong sign where couplings compete.", "A coupling's neighbours are the number of such pairs that an atom of its first site has, on average.", "An element's sites are numbered as they come in the structure.", "The remaining notes are on the crystal's structure and ground state.", "Without a U, r²SCAN can turn an insulating oxide or halide with moments into a metal.", "r²SCAN can give a metal moments that are too large, or that the real one lacks, and can choose the wrong order."], "caution": "Some of these results are doubtful; see the notes after them.", "values": {"neel_temperature_K": 47, "mean_field_temperature_K": 81, "curie_weiss_temperature_K": 77, "model_keeps_the_order": true, "magnon_bandwidth_meV": 252, "fastest_magnon_speed_km_per_s": null, "slowest_magnon_speed_km_per_s": null, "mean_spins_with_what_they_induce_μB": {"Pd2": 0.36}, "chief_couplings": [{"pair": "Pd2–Pd2", "distance_Å": 3.33, "neighbours": 2, "spins": "parallel", "J_meV": 8.1}, {"pair": "Pd2–Pd2", "distance_Å": 3.47, "neighbours": 2, "spins": "opposed", "J_meV": 0.6}, {"pair": "Pd2–Pd2", "distance_Å": 4.94, "neighbours": 2, "spins": "opposed", "J_meV": 0.8}, {"pair": "Pd2–Pd2", "distance_Å": 5.95, "neighbours": 4, "spins": "opposed", "J_meV": -0.41}, {"pair": "Pd2–Pd2", "distance_Å": 6.03, "neighbours": 2, "spins": "parallel", "J_meV": 1.5}, {"pair": "Pd2–Pd2", "distance_Å": 6.03, "neighbours": 2, "spins": "parallel", "J_meV": 0.5}, {"pair": "Pd2–Pd2", "distance_Å": 6.89, "neighbours": 4, "spins": "parallel", "J_meV": -0.46}, {"pair": "Pd2–Pd2", "distance_Å": 6.89, "neighbours": 4, "spins": "parallel", "J_meV": -0.05}, {"pair": "Pd2–Pd2", "distance_Å": 9.98, "neighbours": 2, "spins": "parallel", "J_meV": 0.6}]}, "structure": {"cell": {"a": 6.932, "b": 9.877, "c": 3.325}, "sites": [["Pd", "2a", 0, 0, 0], ["Pd", "4f", 0.25, 0.25, 0.5], ["Sc", "2b", 0.5, 0, 0], ["O", "4j", 0, 0.3561, 0.5], ["O", "8p", 0.2166, 0.1269, 0]], "relaxed_in": "r²SCAN", "starting_structure": "a calculated one from the Alexandria database"}, "ground_state": {"method": "r²SCAN", "program": "dft", "energy_above_hull_meV_per_atom": 41, "magnetic_order": "antiferromagnetic", "kind_of_order_is_decided_in_this_method": false}, "notes_on_the_results": {"notes": ["No d or f shell in it has a moment of over 0.25 μB, so the model takes the atoms with the largest moments for its spins. Such moments needn't act as rigid spins, so its temperatures may be far off.", "An oxide or a halide without a gap is often a false metal, whose couplings can be far from the real crystal's.", "In this calculation it is a metal.", "All of one atom's couplings add up to: Pd2 +20.9 meV. In such a sum each counts as positive where it favours this order. The model fades them out between 7 and 14 Å, and each sum is of the faded ones, though the chief couplings are given whole. In the model, parallel spins lie 0.55 meV per spin above this order, with the structure held.", "In the model this order is stable against every small turn, so no spiral, canting or other order lies lower.", "Moments this small change their size as they turn, which the model leaves out, so the temperatures may be wrong by a factor of two or more.", "The magnons are from linear spin-wave theory without anisotropy. The higher magnons would be broadened by the electrons' spin flips. The model holds these small moments at a fixed size, so its magnons may be far off.", "With all its spins parallel, the crystal lies 3.4 meV per spin above this order in r²SCAN, which is far more than in the model. The long magnons' speed rests on that energy, so the model's, 4.8 to 12 km/s, isn't given as a value.", "The remaining notes are on the crystal's structure and ground state.", "The magnetic order is undecided, since the lowest states are too close to rank with confidence."]}, "run_times": {"this_property": ["r²SCAN single point (10 atoms, 120 k-points, spin-polarised, light settings): 12 s on 4 vCPUs (AMD EPYC).", "r²SCAN single point with exchange couplings (10 atoms, 768 k-points, spin-polarised): 28 min on 16 vCPUs (AMD EPYC).", "UppASD, classical Heisenberg Monte Carlo temperature scan with the model's ground state and spin waves (2 spins and 192 couplings per cell, supercells of some thousands of spins): 23 s on 16 vCPUs (AMD EPYC).", "Together these used 7.7 vCPU-hours."]}}